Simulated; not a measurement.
{"formula": "YRuO3", "space_group": "Pnma", "property": "band gap", "method": {"name": "HSE06, without phonons or spin–orbit coupling", "program": "dft", "known_error": "In our one test on a magnet of a 4d or 5d metal HSE06's gap was about 2 eV wider than the measured one, and in 44 magnetic insulators of 3d metals it missed by 0.7 eV on average."}, "notes": ["HSE06's band edges were sought on its k-mesh, at points where the ground state's bands lie at or near their edges, and where its own levels pointed to a narrower gap. So a place that symmetry doesn't fix is usually taken from those bands, and is only rough.", "An atomic sphere holds only a third to three quarters of a 4d or 5d ion's spin.", "Coordinates of k are in the reciprocal axes of the conventional cell.", "The remaining notes are on the crystal's structure and ground state.", "r²SCAN can choose the wrong magnetic order, or give one to a crystal that really has none."], "caution": "Some of these results are doubtful; see the notes after them.", "structure": {"cell": {"a": 5.897, "b": 7.504, "c": 5.168}, "sites": [["Y", "4c", 0.0809, 0.25, 0.4678], ["Ru", "4a", 0, 0, 0], ["O", "4c", 0.4403, 0.25, 0.6303], ["O", "8d", 0.1877, 0.5583, 0.6774]], "relaxed_in": "r²SCAN", "starting_structure": "a calculated one from the Materials Cloud three-dimensional crystals database, as copied in the data set Massive Atomic Diversity"}, "values": {"band_gap_eV": 1.79, "gap_type": "indirect", "valence_top_at": "near k = (0.31, 0.24, 0)", "conduction_bottom_at": "near k = (0, 0.33, 0)", "least_direct_gap_eV": 1.83, "least_direct_gap_at": "near k = (0.33, 0.33, 0)", "sizes_of_the_largest_moments_within_atomic_spheres_μB": {"Ru": 0.62}}, "measured": ["Measured: band gap 0.07 eV (temperature dependence of resistivity).", "Measured: ordered moment 0.33 μB (for Ru, 1.7 K, neutron powder diffraction)."], "ground_state": {"method": "r²SCAN", "program": "dft", "energy_above_hull_meV_per_atom": 76, "band_gap_eV": 0.31, "magnetic_order": "antiferromagnetic"}, "notes_on_the_results": {"notes": ["HSE06 can hold up moments and open a false gap in a compound of a 4d or 5d metal that is really a metal, as many ruthenates and molybdates are.", "The remaining notes are on the crystal's structure and ground state.", "The ground state leaves out spin–orbit coupling, which is strong on Ru, and can change or remove the moments, and with them the order and any gap."]}, "run_times": {"this_property": ["HSE06 single point with band energies (20 atoms, 36 k-points, bands at 6 k-points, spin-polarised): 4.0 min on 16 vCPUs (AMD EPYC)."]}}